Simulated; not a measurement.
{"formula": "CeNi12B6", "space_group": "Cmc2_1", "property": "magnetic ground state among collinear orders", "method": {"name": "r²SCAN", "program": "dft", "known_error": "On compounds of Ce, Yb and the actinides in our tests, it told rightly whether a magnet has a net moment or is an antiferromagnet in 29 of 41, and gave moments to 30 of 43 that have no magnetic order. Its competing phases and elements may have used any of our builds. Put on one zero, their energies agreed within 0.13 meV per atom in nine of ten, but about one magnetic run in fifty ended in another state."}, "notes": ["The moments are spins alone, and a site's is that within a sphere whose radius is about 0.4 of its atom's shortest bond.", "r²SCAN leaves the 4f electron of trivalent Ce at the Fermi level, which can make an insulator a metal. A partly filled 4f shell has several states in r²SCAN, and a calculation can end in one that is up to 0.1 eV per atom above the lowest.", "r²SCAN can give a metal moments that are too large, or that the real one lacks, and can choose the wrong order.", "The moment on Ce is the spin alone, without the orbital moment, which opposes the spin and is usually larger."], "caution": "Some of these results are doubtful; see the notes after them.", "values": {"magnetic_order": "antiferromagnetic", "kind_of_order_is_decided_in_this_method": false, "net_moment_μB_per_formula_unit": 0.0, "site_moments_μB": {"Ce": [0.84, -0.84]}, "list_of_orders": [{"order": "the ground state's order (spins opposed in half of the Ce–Ce pairs at 6.01 Å, 3/4 at 7.33 Å and half at 7.36 Å)", "energy_meV_per_magnetic_atom": -0.8}, {"order": "spins opposed in 2/3 of the Ce–Ce pairs at 6.01 Å, half at 7.33 Å and half at 7.36 Å", "energy_meV_per_magnetic_atom": -0.6}, {"order": "parallel spins", "energy_meV_per_magnetic_atom": 0}, {"order": "spins opposed in 1/3 of the Ce–Ce pairs at 6.01 Å, all at 7.33 Å and half at 7.36 Å", "energy_meV_per_magnetic_atom": 0.3}, {"order": "spins opposed in all of the Ce–Ce pairs at 6.01 Å, half at 7.33 Å and none at 7.36 Å", "energy_meV_per_magnetic_atom": 9.0}]}, "structure": {"cell": {"a": 9.518, "b": 7.331, "c": 10.961}, "sites": [["Ce", "4a", 0, 0.1682, 0.0009], ["Ni", "4a", 0, 0.2227, 0.3997], ["Ni", "4a", 0, 0.4313, 0.5828], ["Ni", "8b", 0.1318, 0.342, 0.2241], ["Ni", "8b", 0.1337, 0.0132, 0.243], ["Ni", "8b", 0.1323, 0.3279, 0.7641], ["Ni", "8b", 0.1816, 0.1882, 0.562], ["Ni", "8b", 0.1911, 0.4649, 0.4318], ["B", "4a", 0, 0.1634, 0.6662], ["B", "4a", 0, 0.5133, 0.8392], ["B", "8b", 0.2059, 0.1916, 0.3773], ["B", "8b", 0.2138, 0.4627, 0.613]], "relaxed_in": "r²SCAN", "starting_structure": "a measured one from the Crystallography Open Database"}, "ground_state": {"method": "r²SCAN", "program": "dft", "energy_above_hull_meV_per_atom": 0}, "notes_on_the_results": {"notes": ["By their coarse meshes of k-points, the list's energies can be several meV off.", "The magnetic order is undecided, since the lowest states are too close to rank with confidence. One of them has a net moment of 0.9 μB per formula unit, and the values are for another. Spins are opposed in half of the Ce–Ce pairs at 6.01 Å and in 3/4 at 7.33 Å. With its spins parallel, the net moment is 0.87 μB per formula unit, which counts the spin outside the spheres too.", "This is the lowest state found from ten collinear starts. The list's distances and energies, per Ce, are from rougher runs with fewer k-points, on the structure relaxed from parallel spins. With the two compared states relaxed and with the full k-points, this state lies 1.3 meV per Ce below parallel spins. The list leaves out further states, from +1.1 up."]}}